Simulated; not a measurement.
{"formula": "ZnTa2O6", "space_group": "C2/m", "property": "band gap", "method": {"name": "HSE06, without phonons or spin–orbit coupling, but for the values that name the coupling", "program": "dft"}, "notes": ["HSE06's band edges were sought on its k-mesh, at points where the ground state's bands lie at or near their edges, and where its own levels pointed to a narrower gap. So a place that symmetry doesn't fix is usually taken from those bands, and is only rough.", "The change that spin–orbit coupling makes to the gap is from HSE06 made self-consistent with it.", "Coordinates of k are in the reciprocal axes of the conventional cell."], "values": {"band_gap_eV": 5.63, "gap_type": "indirect", "valence_top_at": "zone-boundary point k = (0.5, 0.5, −0.5)", "conduction_bottom_at": "zone-boundary point k = (1, 0, 0)", "least_direct_gap_eV": 5.73, "least_direct_gap_at": "near k = (0.43, 0.42, −0.52)", "band_gap_with_spin_orbit_eV": 5.61, "least_direct_gap_with_spin_orbit_eV": 5.7}, "measured": ["Measured on ZnTa2O6 (Pbcn): band gap 4.36 eV."], "structure": {"cell": {"a": 9.814, "b": 3.78, "c": 6.5, "beta": 114.23}, "sites": [["Zn", "2a", 0, 0, 0], ["Ta", "4i", 0.1822, 0, 0.6461], ["O", "4i", 0.012, 0, 0.7088], ["O", "4i", 0.3035, 0, 0.431], ["O", "4i", 0.3444, 0, 0.9103]], "relaxed_in": "r²SCAN", "starting_structure": "a guess, made by putting other elements into a known structure and scaling its cell"}, "ground_state": {"method": "r²SCAN", "program": "dft", "energy_above_hull_meV_per_atom": 78, "band_gap_eV": 4.44, "band_gap_with_spin_orbit_eV": 4.41, "magnetic_order": "none"}, "notes_on_the_results": {"notes": ["The remaining notes are on the crystal's structure and ground state.", "The crystal lies 78 meV per atom above another structure of this formula, a measured one (COD 2002311) in space group Pbcn."], "on_the_method": {"known_error": "In our tests on 35 oxides of early transition metals to which it gave over 4 eV, HSE06's gap was always wider than the measured one, mostly an edge of absorption, by 1.0 eV on average."}}, "run_times": {"this_property": ["HSE06 single point with band energies, 2 runs (9 atoms): 10 s (36 k-points, bands at 2 k-points) and 12 s (50 k-points, bands at 7 k-points) on 16 vCPUs (AMD EPYC).", "HSE06+SOC single point with band energies (9 atoms, 36 k-points, bands at 2 k-points): 58 s on 16 vCPUs (AMD EPYC).", "Together these used 21 vCPU-minutes."]}}